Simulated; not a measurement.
{"formula": "Pb2CdO2Cl2", "space_group": "C2/m", "property": "lattice thermal conductivity", "of": {"temperature_K": 300}, "method": {"name": "the phonons' Boltzmann equation with three-phonon, four-phonon and isotope scattering, and wave-like tunnelling between branches, on forces from r²SCAN+rVV10", "program": "The DFT code, phono3py 4.13 and FourPhonon 1.3, with our own scripts for the force constants", "known_error": "In our test of r²SCAN+rVV10 near 300 K on 14 crystals of layers or chains, and none of molecules, it was typically a factor of 1.4 from the measured value, and mostly too high."}, "notes": ["The crystal is taken as perfectly ordered, and any mixing of its elements on one kind of site, as in a solid solution, would usually lower the conductivity, and greatly if their masses differ widely.", "The conductivity is a mean over directions, for the perfect lattice as it is at 0 K, whether or not that survives to this temperature.", "The force constants were fitted to the forces in 206 randomly displaced supercells, with Born charges found by perturbation theory with r²SCAN.", "Across weak bonds the value is the least sure: in three layered crystals, other random supercells moved it by 11 to 24%, and the ratio of the best direction to the worst by up to 37%.", "The strongest bonds set the cubic forces' share, which says little of a loosely held atom.", "The carriers' medians are weighted by the heat that each mode carries, and that of the free path needn't be the product of the other two. These medians follow whichever modes still carry the heat, so more scattering can raise them.", "The carriers' speed along a direction is only its part that way, and the figures that name no direction are of the mean.", "Branches are counted from the lowest at each wavevector.", "The phonons' mesh has 1,710 wavevectors, and a listed mode's share of the heat is that of all its equivalent wavevectors together. The modes nearest Γ also stand for the longer waves that the mesh misses, so their shares, and those of the lowest frequencies, depend on the mesh. The four-phonon rates are sampled at random, so the lifetime and share of a mode that is scattered mostly that way can be far off.", "Tunnelling between branches is in the conductivity, and is left out of the shares of the heat and of the medians.", "Wavevectors q are in the reciprocal axes of the conventional cell.", "The vibrations are calculated without spin–orbit coupling, which can shift them with such heavy atoms.", "The remaining notes are on the crystal's structure and ground state.", "The gap in r²SCAN+rVV10 is typically 20 to 30% too narrow, by our tests.", "With spin–orbit coupling a gap in r²SCAN+rVV10 is usually too narrow, so it needn't be nearer the real one than the gap without."], "values": {"conductivity_W_per_m_K": 2.0, "conductivity_by_axis_W_per_m_K": {"a": 1.9, "b": 3.2, "c": 1.4}, "principal_conductivities_W_per_m_K": [0.94, 1.9, 3.2], "isotopically_pure_conductivity_W_per_m_K": 2.0, "conductivity_in_100_nm_grains_W_per_m_K": 1.5, "conductivity_by_axis_within_one_100_nm_grain_W_per_m_K": {"a": 1.5, "b": 2.5, "c": 0.97}, "frequency_below_which_heat_is_carried_in_100_nm_grains_cm-1": {"50%": 42, "90%": 297}, "percent_of_heat_by_the_lowest_three_branches_in_100_nm_grains": 62, "lattice_thermal_diffusivity_mm2_per_s": 1.1, "isochoric_heat_capacity_MJ_per_m3_K": 1.77, "heat_carriers": {"median_free_path_nm": 20, "median_speed_km_per_s": 1.5, "median_lifetime_ps": 12, "percent_of_heat_capacity_that_carries_half_the_heat": 1.5}, "heat_carriers_along_the_best_direction": {"median_speed_km_per_s": 1.3, "median_lifetime_ps": 9.7, "percent_of_heat_capacity_that_carries_half_the_heat": 1.6}, "heat_carriers_along_the_worst_direction": {"median_speed_km_per_s": 1.1, "median_lifetime_ps": 27, "percent_of_heat_capacity_that_carries_half_the_heat": 0.2}, "frequency_below_which_heat_is_carried_cm-1": {"50%": 33, "90%": 143}, "percent_of_heat_by_frequency_cm-1": {"0 to 50": 69, "50 to 100": 17, "100 to 150": 4, "150 to 200": 2, "200 to 250": 0, "250 to 300": 1, "300 to 350": 3, "over 350": 4}, "percent_of_heat_by_branch": {"1": 24, "2": 23, "3": 24, "4": 4, "5": 5, "6": 3, "7 to 21": 17}, "modes_that_carry_the_most_heat": [{"branch": 1, "at": "q = (0, 1/19, 1/9)", "equivalent_wavevectors": 4, "frequency_cm-1": 9, "speed_km_per_s": 1.4, "lifetime_ps": 260, "percent_of_heat": 3.0}, {"branch": 3, "at": "q = (0, 1/19, 0)", "equivalent_wavevectors": 2, "frequency_cm-1": 15, "speed_km_per_s": 3.2, "lifetime_ps": 84, "percent_of_heat": 2.2}, {"branch": 3, "at": "q = (1/5, 1/19, 0)", "equivalent_wavevectors": 4, "frequency_cm-1": 24, "speed_km_per_s": 3.1, "lifetime_ps": 30, "percent_of_heat": 1.6}, {"branch": 3, "at": "q = (1/5, 1/19, −1/9)", "equivalent_wavevectors": 4, "frequency_cm-1": 25, "speed_km_per_s": 3.2, "lifetime_ps": 28, "percent_of_heat": 1.6}, {"branch": 2, "at": "q = (0, 1/19, 1/9)", "equivalent_wavevectors": 4, "frequency_cm-1": 12, "speed_km_per_s": 1.5, "lifetime_ps": 110, "percent_of_heat": 1.4}, {"branch": 3, "at": "q = (0, 0, 1/9)", "equivalent_wavevectors": 2, "frequency_cm-1": 15, "speed_km_per_s": 2.5, "lifetime_ps": 59, "percent_of_heat": 1.3}, {"branch": 1, "at": "q = (1/5, 0, 0)", "equivalent_wavevectors": 2, "frequency_cm-1": 6, "speed_km_per_s": 2.2, "lifetime_ps": 76, "percent_of_heat": 1.2}, {"branch": 3, "at": "q = (1/5, 0, −1/9)", "equivalent_wavevectors": 2, "frequency_cm-1": 19, "speed_km_per_s": 3.4, "lifetime_ps": 30, "percent_of_heat": 1.2}], "heat_capacity_weighted_anharmonic_linewidth_percent_of_frequency": 4.0, "cubic_forces_at_classical_thermal_displacements_percent_of_harmonic": 20, "four_phonon_percent_of_heat_carrying_phonons_scattering": 15, "tunnelling_percent_of_conductivity": 6}, "structure": {"cell": {"a": 12.288, "b": 3.807, "c": 7.677, "beta": 123.52}, "sites": [["Pb", "4i", 0.183, 0, 0.7587], ["Cd", "2a", 0, 0, 0], ["O", "4i", 0.1947, 0, 0.0688], ["Cl", "4i", 0.432, 0, 0.7014]], "relaxed_in": "r²SCAN+rVV10", "starting_structure": "a calculated one from the Materials Project"}, "ground_state": {"method": "r²SCAN+rVV10", "program": "dft", "energy_above_hull_meV_per_atom": 0, "magnetic_order": "none"}, "notes_on_the_results": {"notes": ["The direction of the lowest principal value lies 10° from the normal to a and b.", "The conductivity would be 22% higher without four-phonon scattering, and 2% lower in the relaxation-time approximation.", "Our own correction for the longest sound waves, which phono3py's mesh samples poorly, gives 9% of the conductivity.", "The grains' walls are taken to scatter every phonon. The conductivity in grains includes 0.13 W/(m K) of tunnelling, which was calculated again with the walls' scattering added to the modes' widths. The values by axis within one grain include tunnelling.", "Tunnelling isn't calculated again for the mean values without four-phonon scattering and with one isotope of each element, but is held at 0.13 W/(m K).", "By the fitted force constants, the lowest optical mode at Γ is 60 cm⁻¹, moving the atoms mostly along b, with 60% of its kinetic energy on Cd, 28% on Pb and 11% on Cl; and the lowest mode of the waves that double the cell, at q = (0, 0, 1/2), is 17 cm⁻¹, moving the atoms mostly along a, with 67% of its kinetic energy on Pb and 18% on Cd. Under 40 cm⁻¹ the fit can be off by tens of cm⁻¹, and can hide a weak instability. A mode can be low because its atoms are heavy, so these shares needn't show which atom is held most loosely.", "A separate calculation of its harmonic spectrum, by frozen waves, found no imaginary mode at its own wavevectors."]}, "run_times": {"this_property": ["Drawing of randomly displaced supercells: 1 s on 4 vCPUs (Intel Xeon).", "r²SCAN+rVV10 single point, 150 runs: from 9 s (21 atoms, 2×2×2 k-mesh) to 20 s (28 atoms, 8 k-points) on 4 vCPUs (AMD EPYC), summing to 35 min.", "r²SCAN+rVV10 single point, 60 runs (35 atoms): from 6 s (2×2×2 k-mesh) to 13 s (8 k-points) on 16 vCPUs (AMD EPYC), summing to 9.3 min.", "r²SCAN DFPT permittivity and Born charges with their ground state (7 atoms, 108 k-points, further k-points of its own for the field's response): 12 s on 16 vCPUs (AMD EPYC).", "phono3py and FourPhonon, phonon Boltzmann transport with three-phonon scattering and randomly sampled four-phonon processes, after a fit of force constants to given forces (7 atoms, 1,710 three-phonon q-points): 6.5 min on 16 vCPUs (AMD EPYC).", "Together these used 6.6 vCPU-hours."]}}